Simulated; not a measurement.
{"formula": "Rh2Se3", "space_group": "Pbcn", "property": "plasma frequency and Fermi velocity", "method": {"name": "r²SCAN", "program": "The DFT code and BoltzTraP2 26.3.1", "known_error": "In our tests on 28 metals, its plasma frequencies missed the measured ones by 13% in the median and were mostly too high, most of all in the magnets Fe and FeSn, at 1.7 and 2.6 times the measured."}, "notes": ["BoltzTraP2 interpolated the bands from 4725 irreducible k-points. The sums over the Fermi surface are at 300 K, without spin–orbit coupling. The plasma frequency is Drude's, unscreened. All electrons are taken to have one mean free path λ, which isn't calculated. Correlations that make electrons heavier are left out."], "caution": "Some of these results are doubtful; see the notes after them.", "structure": {"cell": {"a": 8.958, "b": 6.328, "c": 6.468}, "sites": [["Rh", "8d", 0.1065, 0.248, 0.0337], ["Se", "4c", 0, 0.5472, 0.25], ["Se", "8d", 0.1515, 0.1096, 0.3949]], "relaxed_in": "r²SCAN", "starting_structure": "a calculated one from the Materials Project"}, "values": {"plasma_frequency_eV": 0.62, "rms_fermi_velocity_1e5_m_per_s": 2.17, "resistivity_times_mean_free_path_1e-16_ohm_m2": 292, "lowest_plasma_frequency_eV": 0.52, "highest_plasma_frequency_eV": 0.73, "resistivity_times_mean_free_path_along_best_axis_1e-16_ohm_m2": 230, "resistivity_times_mean_free_path_along_worst_axis_1e-16_ohm_m2": 408}, "ground_state": {"method": "r²SCAN", "program": "dft", "energy_above_hull_meV_per_atom": 0, "magnetic_order": "none"}, "notes_on_the_results": {"notes": ["The plasma frequency is 0.73 eV along c, 0.59 along a and 0.52 along b, with a root mean square of 0.62. On their own k-mesh, these sums have 0.058 states per eV and atom at the Fermi level.", "The resistivity times λ is 230 × 10⁻¹⁶ Ω m² along c, 286 along a and 408 along b, with a harmonic mean of 292.", "In this method it has few carriers, whose number rests on a slight overlap of the bands, so these figures are only rough.", "The remaining notes are on the crystal's structure and ground state.", "The ground state's bands, in r²SCAN, touch or overlap only slightly, and that functional can close a real gap."]}, "run_times": {"this_property": ["r²SCAN single point with band energies, 18 runs (20 atoms, 144 k-points): from 18 s (bands at 45 k-points) to 2.1 min (bands at 788 k-points) on 16 vCPUs (AMD EPYC), summing to 21 min.", "BoltzTraP2, band interpolation and Boltzmann transport, 5 runs (20 atoms, 7 bands): from 3 s (45 irreducible k-points) to 20 s (1,738 irreducible k-points) on 4 vCPUs (AMD EPYC), summing to 34 s.", "BoltzTraP2, band interpolation and Boltzmann transport (20 atoms, 7 bands, 4,725 irreducible k-points): 85 s on 32 vCPUs (AMD EPYC).", "Together these used 6.3 vCPU-hours."]}}